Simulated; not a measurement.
{"formula": "AgSeO3", "space_group": "P-1", "property": "relaxed structure and formation energy", "method": {"name": "r²SCAN+rVV10", "program": "dft", "known_error": "On layered crystals in our tests, it missed measured formation enthalpies by 0.08 eV per atom and volumes by 1.9% on average. Its competing phases and elements may have used any of our builds. Put on one zero, their energies agreed within 0.13 meV per atom in nine of ten, but about one magnetic run in fifty ended in another state."}, "notes": ["The hull is built from a list of measured and predicted phases of these elements, in the same method. Most of those were relaxed by a learned potential and then loosely by DFT, which in a few left the potential's cell as it was.", "In our tests the cohesive energies of 22 transition metals missed by 0.4 eV per atom on average, and a compound carries its elements' errors in proportion.", "A label such as O1 counts that element's sites, in the structure's order.", "The formation energy is relative to fcc Ag, trigonal Se and O₂ molecules.", "Without a U, the gap in r²SCAN+rVV10 of a compound with moments on an open d shell can be several times too narrow.", "r²SCAN+rVV10 can choose the wrong magnetic order, or give one to a crystal that really has none."], "caution": "Some of these results are doubtful; see the notes after them.", "values": {"formation_energy_eV_per_atom": -0.515, "energy_above_hull_meV_per_atom": 105, "cohesive_energy_eV_per_atom": 3.4, "band_gap_eV": 0.53, "gap_is_direct": false, "least_direct_gap_eV": 0.73, "density_g_per_cm3": 4.84, "volume_Å3_per_atom": 16.1, "magnetic_order": "antiferromagnetic", "kind_of_order_is_decided_in_this_method": true, "net_moment_μB_per_formula_unit": 0.0, "dimensions_of_bonding": 2, "is_polar": false, "nearest_neighbours_Å": {"Se–O": 1.71, "Ag–O": 2.14}, "neighbours": {"Ag": "6 O at 2.14 to 2.63 Å", "Se": "3 O (1 at 1.71, 1 at 1.73 and 1 at 1.75 Å) [SeO₃ trigonal pyramid]", "O1": "1 Se at 1.73 Å and 2 Ag at 2.16 and 2.32 Å", "O2": "1 Se at 1.71 Å and 1 Ag at 2.19 Å (Se–O–Ag 98°)", "O3": "1 Se at 1.75 Å and 3 Ag (1 at 2.14, 1 at 2.51 and 1 at 2.63 Å)"}, "shortest_distances_of_other_pairs_Å": {"Ag–Ag": 3.35}, "lowest_mixture_of_other_formulas": [{"formula": "Ag2SeO4", "space_group": "Fddd", "share_of_atoms": 0.7, "formation_energy_eV_per_atom": -0.563, "structure_is_from": "the Materials Project"}, {"formula": "SeO2", "space_group": "P4_2/mbc", "share_of_atoms": 0.3, "formation_energy_eV_per_atom": -0.753, "structure_is_from": "the Materials Project"}], "energy_above_that_mixture_meV_per_atom": 105}, "structure": {"cell": {"a": 4.783, "b": 5.612, "c": 7.107, "alpha": 104.16, "beta": 95.91, "gamma": 116.21}, "sites": [["Ag", "2i", 0.1167, 0.254, 0.3923], ["Se", "2i", 0.2295, 0.7257, 0.2367], ["O", "2i", 0.0684, 0.1954, 0.7019], ["O", "2i", -0.0187, 0.6322, 0.8702], ["O", "2i", 0.3528, 0.7018, 0.4691]], "relaxed_in": "r²SCAN+rVV10", "before_relaxation": {"source": "a calculated one from the Alexandria database", "space_group": "P-1", "cell": {"a": 4.144, "b": 5.906, "c": 8.129, "alpha": 108.41, "beta": 98.05, "gamma": 96.48}, "sites": [["Ag", "2i", 0.1876, 0.2739, 0.3577], ["Se", "2i", 0.2397, 0.693, 0.2155], ["O", "2i", 0.016, 0.099, 0.7197], ["O", "2i", 0.0306, 0.5796, 0.8495], ["O", "2i", 0.3924, 0.6451, 0.4223]]}}, "notes_on_the_results": {"notes": ["DFT reaches this structure both by itself and after a learned potential has taken the relaxation's first steps. No distortion of lower symmetry was looked for, except any that an order of spins or orbitals brings, so the crystal may be unstable against one.", "The crystal's relaxation moved far from the starting structure.", "Through its 6 O, Ag shares edges with 3 Ag and 2 Se, and corners with 2 Ag (Ag–O–Ag 137°) and 2 Se. Through its 3 O, Se shares edges with 2 Ag, and corners with 2 Ag.", "The strongest bonds, judged by their lengths, form layers, and the shortest contact between those is Se–O at 2.57 Å.", "Another structure of this formula, one built by analogy in space group Pnma, lies 85 meV per atom below the crystal. That structure has a formation energy of −0.600 eV per atom and 13.4 Å³ per atom, and is listed with 20 atoms in its primitive cell. On its own mesh of k-points, that structure's gap is 0.3 eV in r²SCAN+rVV10 (a full calculation may find another magnetic order, and a gap that differs by about 1 eV).", "The band gap is indirect, from the zone-boundary point k = (0.5, 0, 0) to the zone-boundary point k = (0.5, −0.5, 0.5). The least direct gap lies at a point near k = (0.3, −0.58, 0.65). Here k is in the reciprocal axes of the conventional cell."]}, "run_times": {"relaxation_and_ground_state": ["The learned potential PET-MAD, first guess at the structure, which DFT may not use (10 atoms): 24 s on 4 vCPUs (AMD EPYC).", "r²SCAN+rVV10 single point, 55 runs: from 6 s (10 atoms, 60 k-points, spin-polarised) to 17 s (20 atoms, 72 k-points, spin-polarised, light settings) on 16 vCPUs (AMD EPYC), summing to 9.3 min.", "r²SCAN+rVV10 single point, 8 runs (10 atoms): from 9 s (80 k-points, light settings) to 15 s (60 k-points, spin-polarised) on 4 vCPUs (AMD EPYC), summing to 93 s.", "r²SCAN+rVV10 relaxation, 19 runs: from 10 s (10 atoms, 72 k-points, 3 steps) to 82 s (20 atoms, 80 k-points, spin-polarised, 19 steps) on 16 vCPUs (AMD EPYC), summing to 9.7 min.", "r²SCAN+rVV10 single point with band energies, 3 runs (10 atoms, 280 k-points, spin-polarised): from 21 s (bands at 104 k-points) to 39 s (bands at 436 k-points) on 16 vCPUs (AMD EPYC), summing to 85 s.", "Together these used 5.6 vCPU-hours."]}}